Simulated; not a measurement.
{"formula": "USbSe", "space_group": "P4/nmm", "property": "magnetic ground state among collinear orders", "method": {"name": "r²SCAN+rVV10", "program": "dft", "known_error": "On compounds of Ce, Yb and the actinides in our tests, it told rightly whether a magnet has a net moment or is an antiferromagnet in 29 of 41, and gave moments to 30 of 43 that have no magnetic order."}, "notes": ["The moments are spins alone, and a site's is that within a sphere whose radius is about 0.4 of its atom's shortest bond.", "The values with spin–orbit coupling rest on a further run, with no atom moved and the spins started along c. All the others leave it out.", "The polarisation is averaged over about 0.1 eV.", "A partly filled 5f shell has several states in r²SCAN, and a calculation can end in one that is up to 0.1 eV per atom above the lowest, with another gap and another ranking of the magnetic orders. In our tests, r²SCAN's volumes for metals with moments on uranium ran from 4% too small to 7% too large.", "The moments on uranium are the spins alone, without the orbital moment, which opposes the spin and is usually as large or larger. The real moments on uranium, and their order, may be quite different, and in many such metals they vanish.", "DFT can miss strong correlation in the 5f bands of uranium, so the real states at the Fermi level may be quite different.", "r²SCAN+rVV10 can give a metal moments that are too large, or that the real one lacks, and can choose the wrong order."], "caution": "Some of these results are doubtful; see the notes after them.", "structure": {"origin_choice": 2, "cell": {"a": 4.19, "c": 8.856}, "sites": [["U", "2c", 0.25, 0.25, 0.2904], ["Sb", "2a", 0.75, 0.25, 0], ["Se", "2c", 0.25, 0.25, 0.6292]], "relaxed_in": "r²SCAN+rVV10", "starting_structure": "a calculated one from the Materials Project"}, "values": {"magnetic_order": "ferromagnetic", "kind_of_order_is_decided_in_this_method": false, "net_moment_μB_per_formula_unit": 2.8, "magnetisation_T": 0.42, "site_moments_μB": {"U": 2.58, "Sb": -0.05, "Se": -0.05}, "spin_polarisation_at_fermi_level_percent": 74, "with_spin_orbit": {"sizes_of_spin_moments_μB": {"U": 2.42}, "net_spin_moment_μB_per_formula_unit": 2.63}, "without_it_on_the_same_k_points": {"sizes_of_spin_moments_μB": {"U": 2.57}, "net_spin_moment_μB_per_formula_unit": 2.78}, "list_of_orders": [{"order": "parallel spins", "energy_meV_per_magnetic_atom": 0}, {"order": "spins opposed in none of the U–U pairs at 4.19 Å, all at 4.75 Å and none at 5.93 Å", "energy_meV_per_magnetic_atom": 2.5}, {"order": "spins opposed in 1/4 of the U–U pairs at 4.19 Å, 1/4 at 4.75 Å and 3/8 at 5.93 Å", "energy_meV_per_magnetic_atom": 13.7}, {"order": "spins opposed in half of the U–U pairs at 4.19 Å, half at 4.75 Å and 3/4 at 5.93 Å", "energy_meV_per_magnetic_atom": 18.6}]}, "measured": ["Measured: ordered moment 1.5 μB (ZrSiS type, for U).", "Measured: saturation moment per atom 0.56 μB (5 K, spontaneous moment from easy-axis magnetisation)."], "ground_state": {"method": "r²SCAN+rVV10", "program": "dft", "energy_above_hull_meV_per_atom": 0}, "notes_on_the_results": {"notes": ["By their coarse meshes of k-points, the list's energies can be several meV off.", "The magnetic order is undecided, since the lowest states are too close to rank with confidence. One of them has opposed spins and no net moment, and the values are for another. The pairs that Se bridges at over 140° are U–Se–U at 5.93 Å (153°).", "This is the lowest state found from eight collinear starts. The list's distances and energies, per U, are from rougher runs with fewer k-points, on the structure relaxed from parallel spins. With the two compared states relaxed and with the full k-points, the best other state lies 2.2 meV per U higher. The list leaves out further states, from +20 up."]}}